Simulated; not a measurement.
{"formula": "Tl2ReCl5F", "space_group": "I4mm", "property": "refractive index and optical absorption", "method": {"name": "r²SCAN+rVV10 by independent particles, moved to HSE06's gap, without excitons, local fields, phonons or spin–orbit coupling", "program": "dft", "known_error": "We have no test on magnets, and in our tests on 54 other crystals with direct gaps over 1.2 eV, it missed the refractive index measured below the gap by 3% on average."}, "notes": ["Spin–orbit coupling, which is left out, may change the gap and this spectrum.", "The onsets share the error of HSE06's gap. In our one test on a magnet of a 4d or 5d metal HSE06's gap was about 2 eV wider than the measured one, and in 44 magnetic insulators of 3d metals it missed by 0.7 eV on average.", "The remaining notes are on the crystal's structure and ground state.", "Without a U, the gap in r²SCAN+rVV10 of a compound with moments on an open d shell can be several times too narrow.", "With spin–orbit coupling a gap in r²SCAN+rVV10 is usually too narrow, so it needn't be nearer the real one than the gap without.", "The magnetic orders were compared without spin–orbit coupling, which is strong on Re, and can change which is lowest.", "r²SCAN+rVV10 can choose the wrong magnetic order, or give one to a crystal that really has none."], "caution": "Some of these results are doubtful; see the notes after them.", "values": {"refractive_index_at_long_wavelengths": 2.03, "electronic_permittivity": 4.12, "refractive_index_at_589_nm": 2.1, "refractive_index_at_589_nm_by_polarisation": {"across c": 2.11, "along c": 2.06}, "birefringence_at_long_wavelengths": 0.044, "birefringence_at_589_nm": 0.058, "abbe_number": 18, "onset_of_direct_absorption_at_1_per_μm_eV": 3.01, "onset_above_band_gap_eV": 0.19, "onset_of_direct_absorption_at_10_per_μm_eV": 3.29, "direct_absorption_at_589_nm_per_μm": 0, "efficiency_of_an_ideal_solar_cell_0.5_μm_thick_by_direct_absorption_percent": 2.8}, "structure": {"cell": {"a": 6.859, "c": 9.48}, "sites": [["Tl", "4b", 0, 0.5, 0], ["Re", "2a", 0, 0, 0.2486], ["Cl", "2a", 0, 0, 0.4957], ["Cl", "8c", 0.243, 0.243, 0.2472], ["F", "2a", 0, 0, 0.0429]], "relaxed_in": "r²SCAN+rVV10", "starting_structure": "a calculated one from the Alexandria database"}, "ground_state": {"method": "r²SCAN+rVV10", "program": "dft", "energy_above_hull_meV_per_atom": 20, "magnetic_order": "antiferromagnetic"}, "notes_on_the_results": {"notes": ["Every transition is moved up by 1.10 eV, which makes the least direct gap 2.97 eV, as in HSE06. The band gap in HSE06 is 2.81 eV, and without phonons nothing is absorbed between the two.", "The transition across r²SCAN+rVV10's least direct gap is forbidden or nearly so: its Kane energy 2|p|²/m is under 0.01 eV. The first transition at that point whose mean Kane energy is 1 eV or more lies 2.05 eV higher.", "The polarisations' onsets lie close together: their spread, from where one reaches 1 per μm to where all do, is 0.01 eV.", "Up to 10 eV, the mean ε₂, smoothed by 0.1 eV, has peaks of 1.3 at 3.3 eV, 2.9 at 5.0 eV and 7.2 at 7.5 eV.", "Sunlight (AM1.5G) offers 3.0 mA/cm² above the band gap of 2.81 eV, of which a film 500 nm thick on a mirror, with no reflection at its front, absorbs 1.2 by direct transitions. With only the radiative loss of a perfect absorber with that gap, a film's efficiency would be 2.8%.", "In a magnet one shift for all transitions is crude, and those within an ion's own shell, which colour many such crystals, are missing. Its magnetic order, with its orbitals, has less symmetry than the given structure, and so adds to any difference between polarisations. Domains, or warmth, would average that part out. With Tl, spin–orbit coupling could lower the edge by anything from almost nothing to about 1.2 eV, and no value from this spectrum is corrected for that. If p, d or f levels of Tl and Re form a band edge, spin–orbit coupling mixes them, which can brighten a weak or forbidden transition, though not one that parity forbids.", "The order of its spins splits polarisations that the given structure makes alike, so the spread of the onsets is unsure, and the birefringence may owe something to that order."]}, "run_times": {"this_property": ["HSE06 single point with band energies (18 atoms, 3×3×3 k-mesh, bands at 8 k-points, spin-polarised): 99 s on 16 vCPUs (Intel Xeon).", "r²SCAN+rVV10 single point with independent-particle optics (18 atoms, 96 k-points, 24-point k-mesh for the optics, 175 bands, k·p interpolation between the k-points, spin-polarised): 56 s on 16 vCPUs (Intel Xeon).", "r²SCAN+rVV10 single point with independent-particle optics (18 atoms, 96 k-points, 1 k-point for the optics, 42 empty bands, spin-polarised): 59 s on 16 vCPUs (Intel Xeon).", "Together these used 57 vCPU-minutes."]}}